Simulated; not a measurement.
{"title": "The residual resistivity of W (bcc) with O between the sites, 12.0 for each 100 of all its sites", "composition, at.%": {"W": 89.3, "O": 10.7}, "the perfect crystal": "W (bcc), Im-3m (229)", "series": ["The residual resistivity of W (bcc) with O between the sites", "The residual resistivity of W (bcc) with defects, about 12 for each 100 of all the crystal's sites", "The residual resistivity of conductors with O between the sites, about 12 for each 100 of all the crystal's sites"], "method": "The Kubo–Greenwood formula, summed by our own script on the levels and velocities of plane-wave PAW DFT in VASP 6.6.1, in r²SCAN, PBEsol and LDA, all on structures that PBEsol relaxed at 520 eV on 2×2×2 k-points. Each method has one self-consistent run on each cell, on 8 other inequivalent k-points, at 400 eV, with a Gaussian smearing of 0.1 eV and the PBE PAW datasets O and W. The runs have no spin, and no moments were tried. A periodic cell conducts perfectly by itself, so each one's conductivity, as a mean over directions, was summed with an added scattering rate η of 0.1 to 0.5 eV (a Lorentzian's half width), and fitted to 1/(ρ + aη) + cη. The result is the cells' mean ρ, and the extrapolation is our own. The atoms are at rest, so it leaves out phonons, as well as grain boundaries, surfaces, spin–orbit coupling and localisation beyond the cell.", "structures found by": "Three supercells of different shapes each had 200 W sites. In each, 24 O atoms were put at random, but at least 2.45 Å apart, on images of one place. That place is the lowest that the learned potential PET-MAD found for a lone one, by relaxing it from 3 holes and points between neighbours. Each cell was shaken and relaxed on PET-MAD, and PBEsol then relaxed its atoms and its cell. The disorder is frozen in, and wasn't annealed. We didn't calculate whether the crystal would hold so much, or would hold it in this form, so a real film may instead have other defects, clusters or a second phase.", "our tests": "We compared about 680 of our results with about 3 defects for each 100 sites, in PBEsol, with the dilute limit by another method and program, which they needn't match exactly. In hosts with ample carriers, about 530 defects with no spin gave a median of 0.99 times that limit, with four fifths between 0.78 and 1.22 times, and all between 0.3 and 2.5. Another 70 weak scatterers, whose limit is under 5 µΩ·cm, gave 0.8 to 2.3 times, and 34 that were run with spin 0.2 to 1.9. In semimetals and other hosts with few carriers, 46 gave 0.1 to 3.3 times. That leaves out the cases that we call unresolved and ten whose guests lay in another place, and no larger amount was compared. The functionals share these errors, so their spread is no bound on them.", "lab check": "This method narrowly passed its lab check on crystals. r²SCAN (or PBEsol, for three with moments) was off by a factor of 1.32 on average, where our limit for passing is 1.35, against the measured residual resistivities of 21 crystals with 2 to 26% of vacancies or solutes. It gave 0.6 to 1.3 times the measured value, but 3.5 times for one nitride whose perfect crystal is unstable. It put in the right order all ten pairs that differ only in amount, and whose measured values differ by over 20%. None had interstitials or exchanged atoms, and none was of NiAl, TiN, Ru, Mo, Rh or Ir.", "doubts": ["Spin–orbit coupling, which these values lack, raised the resistivity of a lone defect of their sort by 22% in our other runs.", "Some of these results are doubtful; see the notes after them."], "results": {"r²SCAN": {"the residual resistivity, in µΩ·cm": 96.5, "the same from each cell alone, µΩ·cm": [100, 95.3, 94.0], "the same from η of 0.2 to 0.6 eV, µΩ·cm": 98.1, "the same for the perfect crystal, which should give zero, µΩ·cm": 0.1, "states at the Fermi level, per eV and atom": 0.45, "the perfect crystal's states there": 0.4}, "PBEsol": {"the residual resistivity, in µΩ·cm": 90.6, "the same from each cell alone, µΩ·cm": [92.5, 90.0, 89.2], "the same from η of 0.2 to 0.6 eV, µΩ·cm": 92.1, "the same for the perfect crystal, which should give zero, µΩ·cm": 0.1, "states at the Fermi level, per eV and atom": 0.5, "the perfect crystal's states there": 0.44}, "LDA": {"the residual resistivity, in µΩ·cm": 87.9, "the same from each cell alone, µΩ·cm": [90.1, 87.4, 86.3], "the same from η of 0.2 to 0.6 eV, µΩ·cm": 89.5, "the same for the perfect crystal, which should give zero, µΩ·cm": 0.1, "states at the Fermi level, per eV and atom": 0.5, "the perfect crystal's states there": 0.45}}, "the methods' range, as % of their mean": 9, "the resistivity over the number of defects for each 100 of all the sites, µΩ·cm": {"r²SCAN": 8.0, "PBEsol": 7.5, "LDA": 7.3}, "each element's rough share of the states at the Fermi level within the atoms' spheres, in r²SCAN, %": {"W": 98, "O": 2}, "the relaxed cells, in PBEsol": {"density, g/cm³": 18.6, "the perfect crystal's density, g/cm³": 19.7, "swelling over the perfect crystal with as many sites, % by volume (unsure by 0.5 points or more)": 6.6, "a guest's mean number of host atoms within 1.25 times its distance from the second nearest": {"W": 4.3}, "the largest principal strain of any cell against the perfect crystal, at equal volumes, % (unsure by up to 2 points)": 1.1, "rms move of the atoms from their sites, Å": 0.18, "shortest and typical distance from an atom of the first element to the nearest of the second, Å": {"O–O": [2.18, 2.45], "O–W": [1.94, 1.97], "W–W": [2.44, 2.63]}}, "the first cell": {"vectors, Å": [[-3.226, -6.396, -12.825], [3.221, -12.751, 6.393], [-14.569, -1.599, 4.822]], "atoms, Å": [["O", -3.11, -5.85, -11.22], ["O", -11.77, -12.72, 8.1], ["O", -14.55, -9.33, -2.87], ["O", -13.04, -7.66, -7.3], ["O", -12.18, -9.44, 4.73], ["O", -11.09, -18.11, -0.05], ["O", -8.31, -6.37, -1.14], ["O", -9.83, -15.29, -1.52], ["O", -8.23, -15.17, 0.05], ["O", -11.4, -12.85, -3.8], ["O", -9.76, -4.88, -2.67], ["O", -11.32, -12.9, 0.56], ["O", -9.74, -17.71, -2.1], ["O", 0.05, -14.51, 2.04], ["O", -1.59, -12.74, -0.47], ["O", -1.7, -3.22, -5.77], ["O", -6.51, -9.16, 1.58], ["O", -4.09, -9.42, 1.59], ["O", -15.28, -7.78, -6.34], ["O", -13.58, -8.07, 3.36], ["O", -3.27, -7.28, 1.6], ["O", -6.48, -14.14, 7.68], ["O", -12.92, -14.19, -5.23], ["O", -10.48, -12.94, -1.63], ["W", -9.73, -19.14, -3.51], ["W", -7.95, -17.56, -4.88], ["W", -6.4, -15.97, -6.41], ["W", -6.37, -19.15, -3.2], ["W", -4.8, -17.57, -4.83], ["W", -3.28, -15.96, -6.42], ["W", -1.73, -14.33, -8.02], ["W", -1.68, -17.54, -4.84], ["W", -14.87, -14.23, -4.8], ["W", -12.96, -12.63, -6.53], ["W", -14.74, -17.45, -1.65], ["W", -13.11, -15.91, -3.22], ["W", -11.0, -14.51, -4.9], ["W", -9.62, -12.77, -6.49], ["W", -8.06, -11.15, -8.01], ["W", -6.48, -9.57, -9.62], ["W", -4.91, -8.04, -11.23], ["W", -13.1, -18.78, -0.03], ["W", -11.74, -17.6, -1.97], ["W", -9.6, -16.05, -3.39], ["W", -7.95, -14.4, -4.89], ["W", -6.43, -12.78, -6.44], ["W", -4.9, -11.16, -8.01], ["W", -3.31, -9.58, -9.64], ["W", -7.78, -17.67, -1.59], ["W", -6.41, -15.99, -3.23], ["W", -4.83, -14.39, -4.85], ["W", -3.3, -12.76, -6.43], ["W", -1.77, -11.13, -8.02], ["W", -4.77, -17.58, -1.63], ["W", -3.26, -15.96, -3.25], ["W", -1.7, -14.36, -4.83], ["W", -0.11, -15.91, -3.18], ["W", -16.21, -9.69, -6.4], ["W", -14.8, -7.93, -8.3], ["W", -14.61, -11.16, -4.89], ["W", -12.88, -9.56, -6.38], ["W", -11.15, -7.97, -7.98], ["W", -14.78, -14.34, -1.61], ["W", -13.29, -12.71, -3.08], ["W", -11.28, -11.14, -4.89], ["W", -9.65, -9.59, -6.44], ["W", -8.03, -8.0, -8.02], ["W", -6.46, -6.41, -9.64], ["W", -13.12, -15.91, 0.03], ["W", -11.72, -14.58, -1.59], ["W", -9.41, -12.82, -3.4], ["W", -8.01, -11.21, -4.89], ["W", -6.44, -9.6, -6.45], ["W", -4.94, -8.01, -7.99], ["W", -3.35, -6.44, -9.36], ["W", -11.48, -17.64, 1.93], ["W", -9.8, -16.41, 0.31], ["W", -7.91, -14.38, -1.79], ["W", -6.37, -12.79, -3.28], ["W", -4.85, -11.2, -4.86], ["W", -3.3, -9.59, -6.4], ["W", -1.93, -8.06, -7.99], ["W", -10.99, -4.84, -4.6], ["W", -6.35, -16.0, 0.02], ["W", -4.84, -14.39, -1.65], ["W", -3.27, -12.78, -3.28], ["W", -1.72, -11.17, -4.84], ["W", -3.32, -15.95, -0.03], ["W", -1.69, -14.4, -1.69], ["W", -0.04, -12.76, -3.27], ["W", -0.34, -15.99, -0.12], ["W", -14.59, -8.03, -4.47], ["W", -12.58, -6.28, -5.87], ["W", -14.65, -11.16, -1.57], ["W", -12.63, -9.67, -3.2], ["W", -11.13, -8.08, -4.71], ["W", -9.58, -6.43, -6.38], ["W", -13.22, -12.79, -0.05], ["W", -11.24, -11.05, -1.56], ["W", -9.58, -9.75, -3.24], ["W", -8.0, -8.08, -4.86], ["W", -6.46, -6.4, -6.41], ["W", -4.91, -4.81, -8.01], ["W", -12.99, -15.95, 3.19], ["W", -11.33, -14.56, 1.71], ["W", -9.39, -12.62, 0.12], ["W", -7.96, -11.24, -1.68], ["W", -6.4, -9.64, -3.33], ["W", -4.87, -8.0, -4.82], ["W", -3.29, -6.41, -6.34], ["W", -9.61, -15.97, 3.26], ["W", -8.02, -14.28, 1.79], ["W", -6.43, -12.75, 0.0], ["W", -4.83, -11.2, -1.7], ["W", -3.26, -9.58, -3.28], ["W", -1.69, -8.0, -4.8], ["W", -6.38, -15.67, 3.26], ["W", -4.91, -14.35, 1.6], ["W", -3.49, -12.78, 0.02], ["W", -1.66, -11.15, -1.73], ["W", -0.09, -9.61, -3.29], ["W", -1.88, -14.38, 1.62], ["W", 0.31, -12.66, -0.08], ["W", -12.66, -15.77, 6.26], ["W", -16.3, -6.46, -3.14], ["W", -14.56, -7.91, -1.44], ["W", -12.8, -6.46, -3.07], ["W", -12.92, -9.59, 0.0], ["W", -11.27, -8.0, -1.53], ["W", -9.53, -6.77, -3.28], ["W", -7.95, -4.84, -4.85], ["W", -12.93, -12.82, 3.18], ["W", -11.22, -11.13, 1.59], ["W", -9.67, -9.59, 0.0], ["W", -8.02, -8.25, -1.7], ["W", -6.4, -6.42, -3.28], ["W", -4.86, -4.82, -4.8], ["W", -11.18, -14.34, 4.74], ["W", -9.63, -12.72, 3.21], ["W", -8.04, -11.14, 1.63], ["W", -6.44, -9.67, -0.33], ["W", -4.87, -7.97, -1.65], ["W", -3.26, -6.43, -3.19], ["W", -1.64, -4.91, -4.73], ["W", -9.68, -15.99, 6.41], ["W", -8.07, -14.31, 4.84], ["W", -6.42, -12.66, 3.24], ["W", -4.82, -11.31, 1.61], ["W", -3.22, -9.65, -0.23], ["W", -1.68, -8.04, -1.63], ["W", -4.79, -14.23, 4.82], ["W", -3.22, -12.73, 3.19], ["W", -1.54, -11.17, 1.66], ["W", -0.05, -9.62, -0.03], ["W", -1.62, -14.34, 4.83], ["W", -0.04, -12.76, 3.18], ["W", -12.91, -12.69, 6.32], ["W", -14.35, -4.85, -1.58], ["W", -14.61, -8.06, 1.59], ["W", -12.91, -6.42, 0.11], ["W", -11.35, -4.8, -1.45], ["W", -12.96, -9.9, 2.95], ["W", -11.26, -7.96, 1.63], ["W", -9.79, -6.36, 0.22], ["W", -8.01, -4.47, -1.59], ["W", -6.45, -3.16, -3.22], ["W", -11.28, -11.26, 4.76], ["W", -9.65, -9.51, 3.2], ["W", -8.17, -7.92, 1.67], ["W", -6.5, -6.28, -0.07], ["W", -4.89, -4.77, -1.62], ["W", -3.29, -3.32, -3.08], ["W", -11.36, -14.64, 7.98], ["W", -9.66, -12.74, 6.31], ["W", -8.1, -11.13, 4.82], ["W", -6.48, -9.55, 3.51], ["W", -5.16, -7.69, 1.6], ["W", -3.3, -6.32, -0.16], ["W", -1.68, -4.79, -1.6], ["W", -8.42, -14.35, 7.98], ["W", -6.43, -12.64, 6.33], ["W", -4.79, -11.13, 4.82], ["W", -3.15, -9.64, 3.37], ["W", -1.46, -8.05, 1.58], ["W", -0.24, -6.32, 0.12], ["W", -3.17, -12.74, 6.4], ["W", -1.59, -11.19, 4.83], ["W", -0.04, -9.57, 3.2], ["W", -0.02, -12.77, 6.39], ["W", 1.5, -11.16, 4.85], ["W", -14.56, -4.9, 1.67], ["W", -12.91, -6.21, 3.24], ["W", -11.3, -4.74, 1.67], ["W", -9.69, -3.15, 0.06], ["W", -13.04, -9.49, 6.5], ["W", -11.19, -7.69, 4.8], ["W", -9.67, -6.29, 3.22], ["W", -8.08, -4.68, 1.66], ["W", -6.43, -3.15, 0.02], ["W", -11.41, -10.8, 7.9], ["W", -9.63, -9.51, 6.39], ["W", -8.04, -7.91, 4.8], ["W", -6.52, -6.26, 3.26], ["W", -4.88, -4.7, 1.61], ["W", -3.27, -3.2, 0.02], ["W", -1.65, -1.67, -1.6], ["W", -9.9, -12.74, 9.52], ["W", -8.18, -11.13, 7.93], ["W", -6.36, -9.6, 6.4], ["W", -4.82, -7.94, 4.81], ["W", -3.27, -6.31, 3.34], ["W", -1.68, -4.72, 1.61], ["W", -0.05, -3.2, 0.03], ["W", -1.63, -7.98, 4.81], ["W", -0.13, -6.34, 3.22], ["W", -13.0, -3.24, 3.21], ["W", -13.02, -6.34, 6.41], ["W", -11.31, -4.63, 4.81], ["W", -9.69, -3.2, 3.24], ["W", -7.76, -1.57, 1.66], ["W", -8.09, -4.69, 4.81], ["W", -6.4, -3.17, 3.22], ["W", -4.77, -1.59, 1.61], ["W", 3.1, -12.84, 6.14]]}, "notes_on_the_results": {"doubts": ["A relaxation stopped early, with forces of up to 0.60 eV/Å and pressures of up to 0.1 GPa."]}, "run_times": ["relaxations with the learned potential PET-MAD, and not DFT, 5 runs (55 to 224 atoms): 19 to 1,005 s each on 4 vCPUs (AMD EPYC, Intel Xeon).", "PBEsol relaxation, in VASP, 12 runs (200 to 224 atoms): 1,312 to 11,952 s each on 32 vCPUs (AMD EPYC, Intel Xeon).", "r²SCAN single point with optical matrix elements, in VASP, 6 runs (200 to 224 atoms): 1,446 to 4,342 s each on 32 vCPUs (AMD EPYC, Intel Xeon).", "PBEsol single point with optical matrix elements, in VASP, 6 runs (200 to 224 atoms): 1,070 to 3,698 s each on 32 vCPUs (AMD EPYC, Intel Xeon).", "LDA single point with optical matrix elements, in VASP, 6 runs (200 to 224 atoms): 814 to 4,204 s each on 32 vCPUs (AMD EPYC, Intel Xeon)."]}